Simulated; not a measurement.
{"formula": "Sr4Au2Bi5", "space_group": "P2/m", "property": "Mössbauer parameters", "of": {"nucleus": "197Au"}, "method": {"name": "r²SCAN+rVV10", "program": "dft", "known_error": "Those of linear gold(I) were 11 to 38% too small, and those of square-planar gold(III) up to 1.9 mm/s off, most of all where the measured one is near zero."}, "notes": ["Spin–orbit coupling is left out, which can move the gradients at and beside Au and Bi. In our tests it moved some heavy elements' by next to nothing, and Bi's in Bi₂Se₃ by over half.", "The line was fitted to shifts from −1.47 to +2.45 mm/s, so one outside that range may be further off."], "values": {"sites": {"Au": {"isomer_shift_mm_per_s": null, "quadrupole_splitting_mm_per_s": 4.36, "Vzz_1e21_V_per_m2": 39.3, "asymmetry": 0.54, "Vzz_axis": "along b"}}}, "structure": {"cell": {"a": 8.436, "b": 3.894, "c": 10.41, "beta": 89.62}, "sites": [["Sr", "2m", 0.2436, 0, 0.5763], ["Sr", "2m", 0.3228, 0, 0.122], ["Au", "2n", 0.4282, 0.5, 0.38], ["Bi", "1b", 0, 0.5, 0], ["Bi", "2n", 0.0873, 0.5, 0.3157], ["Bi", "2n", 0.3361, 0.5, 0.8377]], "relaxed_in": "r²SCAN+rVV10", "starting_structure": "a calculated one from the Alexandria database"}, "ground_state": {"method": "r²SCAN+rVV10", "program": "dft", "energy_above_hull_meV_per_atom": 128, "magnetic_order": "none"}, "notes_on_the_results": {"notes": ["The parameters are for atoms at rest. Velocities are for the γ ray of 77.3 keV. The splitting has the sign of eQVzz, for the ground level's tabulated quadrupole moment Q of +547 mb (Stone, IAEA, INDC(NDS)-0833, 2021).", "At Au the isomer shift comes out as +4.39 mm/s.", "By Löwdin's projections in the DFT code, Au's d orbitals hold 9.70 electrons, and dxy + dx²−y² − (dxz + dyz)/2 − dz² is −0.03, with z along the axis of Vzz. These counts move charge from anions to cations, so they compare only between sites with like neighbours, and to about 0.03 electron. A positive imbalance makes Vzz more positive, but uneven p orbitals, which aren't counted, often outweigh it.", "The isomer shift is against a source in Pt, from the density at the nucleus by a straight line that is fitted to the measured shifts of 12 sites. It misses those by nearly a fifth of their range, so the shift isn't given as a value."]}, "run_times": {"this_property": ["r²SCAN+rVV10 single point with electric field gradients (11 atoms, 528 k-points): 70 s on 4 vCPUs (Intel Xeon).", "r²SCAN+rVV10 single point with electric field gradients on a coarser k-mesh as a check (11 atoms, 264 k-points): 1.7 min on 4 vCPUs (Intel Xeon).", "r²SCAN+rVV10 single point (11 atoms, 264 k-points): 19 s on 16 vCPUs (Intel Xeon).", "Together these used 16 vCPU-minutes."]}}